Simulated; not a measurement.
{"material": "amorphous TiO₂", "defect": "S in place of O", "method": "These results are calculated by density functional theory, in the hybrid HSE06 unless a key names another functional. The film is modelled by 6 periodic cells, with no surface, which were chosen from 8 for a low energy and a wide gap. First the learned potential PET-MAD-S 1.6 quenched them from the melt at about 50 K/ps, with springs to keep hot anions from pairing. r²SCAN then aged each by keeping whichever of over 100 local disturbances lowered it, and r²SCAN+rVV10 relaxed it to zero stress. Plain r²SCAN then relaxed its atoms once more. Each site is a random O atom of a cell. The film only relaxes about the defect, and isn't melted or annealed with it, so an impurity that was there during growth may be bonded otherwise. Our plane-wave PAW DFT code relaxed each charge at fixed volume and spin, first in r²SCAN (500 eV) from distorted starts and from the neighbouring charges' structures, and then in HSE06 (450 eV) from the best of those, at Γ. Spin–orbit coupling and zero-point motion are left out. Charged cells have Kumagai and Oba's correction, and vertical levels that of Gake et al., both in our own code, with the film's dielectric constants from perturbation theory in r²SCAN, at Γ in one to three of its cells.", "known_error": "In our tests, mostly on vacancies, H and main-group guests in oxides and nitrides, a site's thermodynamic level in HSE06 moved by 0.05 eV in VASP at the same structures (root mean square), by 0.2 in a cell four times as large, and by 0.2 with 60% more starts, which moved a mean of six sites by 0.1. Most hardly moved, and a few by 1 eV or more. Those starts moved HSE06's vertical levels by 0.4 eV, and formation energies in both HSE06 and r²SCAN by 0.2, apart from two sites in Si₃N₄. Where we compared them, HSE06's gaps of such cells lay from about 1.5 eV under measured ones (SiO₂ and AlN) to about 1 over (Nb₂O₅), so whether a level near an edge is in a real film's gap isn't settled.", "check_against_measurements": "In HSE06, eleven vertical levels in amorphous oxides were 0.9 eV from measured absorption, photoemission and detrapping energies (root mean square), which misses our bar of 0.6, though an absorption also has the attraction that these leave out. The error in a change was 1.2 eV, against 2.1 for predicting none. HSE06's thermodynamic levels in two silicate glasses failed against redox potentials in melts: under 80% of pairs were in order, and changes were worse than predicting none. A melt compensates each charge and these cells don't, and the errors follow the defect's charge, by about 1 eV for each unit.", "definitions": "A level is the Fermi level at which two relaxed charges are equal in energy, whatever barrier lies between them. A vertical level keeps the atoms of its first charge, and has no attraction between electron and hole. Each method's edges are its own highest filled and lowest empty levels of the same cell with nothing added. They can be tail states, and they and the film's own traps can lie on the miscoordinated atoms that a fast quench leaves. U is the level at which a charge gains an electron less that at which it loses one. It is given only at sites where every carrier is on or beside the defect, so its mean needn't be the difference of the mean levels. A carrier counts as spread if under about half of it lies in a sphere of 15 atoms' volume. So small a cell can't hold a shallow, hydrogen-like state. A state with no unpaired electron is spin-restricted. Each method has its own state of each charge, which is the lowest that it found, except that one with a spread carrier has to be 0.7 eV lower to count, and one with a carrier trapped elsewhere 0.5 eV. Charges that weren't tried can be lower, as the film itself can trap further carriers. A bond is any contact within 0.45 Å of the covalent radii's sum that no third atom bridges at over 80°. Formation energies have the Fermi level at the method's own valence edge, and exchange atoms with orthorhombic S₈ and O₂ molecules. They leave out what the glass itself gained, where undoing the defect shows a gain. An atom's spin or share is that in its Voronoi cell.", "charges_tried": ["+2", "+1", "0", "−1"], "site": "6 of 6", "place_angstrom": [8.51, 10.13, 4.84], "bonds_of_the_O_that_was_there_in_r2scan": "Ti at 1.80, Ti at 1.82 Å", "the_host_cells_atoms_by_number_of_bonds_in_r2scan": {"O": {"2": 15, "3": 45, "4": 12}, "Ti": {"5": 8, "6": 23, "7": 5}}, "structure_before_relaxing_made_from_the_r2scan_host": {"lattice_angstrom": [[10.582, -0.169, -0.152], [-0.168, 10.951, 0.12], [-0.153, 0.122, 10.548]], "positions_angstrom": {"O1": [-0.01, 3.15, 8.22], "O2": [9.37, 5.27, 8.88], "O3": [4.66, -0.02, 1.69], "O4": [3.52, 3.83, 6.7], "O5": [1.16, 2.45, 2.52], "O6": [7.96, 3.39, 7.78], "O7": [9.93, 7.89, 6.51], "O8": [0.43, 7.26, 8.75], "O9": [1.83, 9.92, 9.15], "O10": [1.32, 9.81, 6.56], "O11": [4.61, 10.17, 10.16], "O12": [5.74, 5.97, 4.16], "O13": [5.62, 3.78, 8.56], "O14": [8.03, 3.57, 0.27], "O15": [0.67, 0.61, 4.63], "O16": [9.16, 1.46, 3.09], "O17": [7.42, 1.65, 5.21], "O18": [1.47, 5.74, 0.22], "O19": [4.72, 2.76, 0.78], "O20": [10.18, -0.33, 0.87], "O21": [1.76, 2.77, 5.14], "O22": [5.36, 8.09, 8.54], "O23": [0.26, 4.29, 3.61], "O24": [9.64, 9.71, 8.53], "O25": [5.68, 10.99, 4.35], "O26": [4.63, 3.5, 3.89], "O27": [6.1, 4.71, 1.46], "O28": [6.47, 1.17, 0.17], "O29": [2.71, 4.11, 1.88], "O30": [10.23, 8.82, 3.35], "O31": [8.55, 1.42, 9.38], "O32": [7.33, 10.29, 2.22], "O33": [3.77, 10.02, 7.43], "O34": [6.11, 7.77, 0.71], "O35": [7.59, 6.44, 2.45], "O36": [2.42, 8.8, 2.45], "O37": [0.41, 1.0, 9.59], "O38": [1.6, 11.02, 2.26], "O39": [7.51, 7.66, 5.13], "O40": [1.88, 4.78, 8.23], "O41": [8.64, 7.13, 0.03], "O42": [3.81, 5.35, 9.89], "O43": [2.73, 7.62, 7.74], "O44": [9.64, 6.5, 4.27], "O45": [8.19, 5.31, 6.35], "O46": [0.36, 5.3, 6.32], "O47": [4.0, 1.53, 8.75], "O48": [7.36, 9.68, 10.12], "O49": [9.75, 5.23, 1.09], "O50": [1.84, 1.57, 7.21], "O51": [6.51, 9.68, 6.74], "O52": [2.88, 5.04, 4.55], "O53": [3.11, 10.13, 4.9], "O54": [6.7, 5.86, 9.69], "O55": [5.56, 5.92, 6.8], "O56": [6.58, 1.99, 2.82], "O57": [3.34, 1.38, 3.77], "O58": [4.65, 8.32, 5.73], "O59": [1.79, 7.45, 5.09], "O60": [7.66, 7.31, 7.89], "O61": [5.93, 3.48, 5.94], "O62": [0.57, 8.12, 0.8], "O63": [5.29, 8.68, 2.81], "O64": [2.96, 7.82, 10.3], "O65": [0.15, 3.09, 0.41], "O66": [2.66, 1.29, 0.13], "O67": [7.97, 4.11, 4.16], "O68": [9.87, 2.75, 5.64], "O69": [4.68, 1.25, 6.09], "O70": [1.31, 6.26, 2.64], "O71": [4.0, 6.35, 1.9], "Ti72": [6.78, 5.05, 8.0], "Ti73": [7.83, 5.43, 0.76], "Ti74": [2.17, 0.76, 5.47], "Ti75": [6.95, 7.91, 9.56], "Ti76": [10.16, 6.58, 10.28], "Ti77": [2.37, 7.3, 1.41], "Ti78": [5.65, 1.98, 4.56], "Ti79": [6.58, 2.72, 1.18], "Ti80": [0.74, 4.36, 1.75], "Ti81": [4.63, 4.91, 5.28], "Ti82": [11.09, 9.3, 1.92], "Ti83": [7.84, 5.87, 4.22], "Ti84": [0.95, 1.36, 0.87], "Ti85": [4.27, 4.63, 0.94], "Ti86": [-0.04, 2.32, 4.13], "Ti87": [3.79, 9.01, 8.99], "Ti88": [0.86, 6.01, 4.39], "Ti89": [5.02, 10.27, 5.98], "Ti90": [7.78, 0.33, 3.63], "Ti91": [4.69, 2.73, 7.41], "Ti92": [8.13, 3.26, 5.85], "Ti93": [9.2, 3.14, 9.23], "Ti94": [3.24, 10.59, 3.04], "Ti95": [9.7, 6.07, 7.18], "Ti96": [6.29, 7.83, 6.63], "Ti97": [2.78, 3.29, 3.62], "Ti98": [9.21, 8.47, 4.88], "Ti99": [4.68, 1.02, -0.04], "Ti100": [2.35, 6.23, 9.11], "Ti101": [1.21, 3.59, 6.98], "Ti102": [0.48, 9.05, 8.02], "Ti103": [9.09, -0.21, 9.76], "Ti104": [2.06, 0.79, 8.9], "Ti105": [2.75, 8.54, 6.1], "Ti106": [5.65, 6.99, 2.47], "Ti107": [5.99, 9.63, 1.24], "S108": [8.51, 10.13, 4.84]}}, "gap_in_hse06_ev": 4.19, "gap_in_r2scan_ev": 2.93, "levels": [{"charges": "+2/+1", "above_valence_edge_in_hse06_ev": 3.33, "below_conduction_edge_in_hse06_ev": 0.85, "above_valence_edge_in_r2scan_ev": 2.36}, {"charges": "+1/0", "above_valence_edge_in_hse06_ev": 2.53, "below_conduction_edge_in_hse06_ev": 1.65, "above_valence_edge_in_r2scan_ev": 1.67}, {"charges": "0/−1", "above_valence_edge_in_hse06_ev": 3.81, "below_conduction_edge_in_hse06_ev": 0.37, "above_valence_edge_in_r2scan_ev": 2.86, "notes_on_hse06": ["Here the spin changes on the atoms beside the S, and hardly on the S itself."]}, {"charges": "+2/0", "above_valence_edge_in_hse06_ev": 2.93, "below_conduction_edge_in_hse06_ev": 1.25, "above_valence_edge_in_r2scan_ev": 2.01}], "vertical_levels": [{"from_charge": "+1", "to_charge": "+2", "above_valence_edge_in_hse06_ev": 0.62, "below_conduction_edge_in_hse06_ev": 3.56}, {"from_charge": "+1", "to_charge": "0", "above_valence_edge_in_hse06_ev": 3.51, "below_conduction_edge_in_hse06_ev": 0.68}, {"from_charge": "0", "to_charge": "+1", "above_valence_edge_in_hse06_ev": 1.54, "below_conduction_edge_in_hse06_ev": 2.65}, {"from_charge": "−1", "to_charge": "0", "above_valence_edge_in_hse06_ev": 2.97, "below_conduction_edge_in_hse06_ev": 1.21}], "u_by_charge_in_hse06_ev": {"+1": -0.8, "0": 1.28}, "states_in_hse06": [{"charge": "+2", "unpaired_electrons": 0, "carriers": "on or beside the defect", "lowest_of_the_charges_tried_at_fermi_levels": "below 2.93 eV", "formation_energy_in_r2scan_ev": -0.62, "correction_included_in_hse06_ev": 0.36, "bonds_of_the_added_S": "O at 1.66, Ti at 2.49, Ti at 2.55 Å", "new_bonds_between_anions": ["O51–S108 at 1.66 Å"], "unpaired_electrons_tried_in_either_method": [0, 2], "starts": {"HSE06": 1, "r²SCAN": 16}, "largest_force_ev_per_angstrom": 0.009, "relaxed_positions_of_atoms_that_moved_over_0.15_angstrom": {"O2": [9.46, 5.19, 9.09], "O4": [3.08, 3.71, 7.2], "O7": [10.16, 7.62, 6.57], "O8": [0.38, 7.38, 8.95], "O12": [5.74, 6.05, 4.03], "O17": [7.25, 1.89, 5.22], "O26": [4.66, 3.57, 3.73], "O27": [6.04, 4.76, 1.28], "O30": [10.16, 9.04, 3.57], "O39": [7.61, 7.55, 5.13], "O40": [1.3, 5.22, 8.13], "O42": [3.62, 5.26, 9.77], "O45": [8.48, 5.26, 6.61], "O46": [0.43, 5.08, 6.05], "O50": [1.72, 1.43, 7.2], "O51": [6.78, 9.82, 6.35], "O54": [6.77, 5.87, 9.53], "O55": [5.75, 5.94, 6.7], "O60": [7.72, 7.65, 7.83], "O61": [5.54, 3.55, 5.96], "O62": [0.51, 8.12, 1.01], "O67": [7.92, 4.22, 4.33], "Ti72": [6.79, 4.89, 8.0], "Ti78": [5.53, 2.08, 4.6], "Ti81": [4.71, 4.99, 5.04], "Ti82": [11.05, 9.33, 2.08], "Ti83": [7.89, 5.94, 4.1], "Ti88": [1.02, 5.92, 4.41], "Ti90": [7.61, 0.55, 3.42], "Ti91": [4.49, 2.73, 7.47], "Ti92": [8.27, 3.29, 5.92], "Ti95": [10.09, 5.82, 7.39], "Ti98": [9.4, 8.17, 5.0], "Ti106": [5.64, 7.0, 2.3], "S108": [8.2, 10.27, 5.63]}}, {"charge": "+1", "unpaired_electrons": 1, "carriers": "on or beside the defect", "formation_energy_in_r2scan_ev": 1.73, "correction_included_in_hse06_ev": 0.12, "bonds_of_the_added_S": "Ti at 2.40, Ti at 2.49 Å", "atoms_with_most_spin": [{"atom": "S108", "spin": 0.76}], "unpaired_electrons_tried_in_either_method": [1], "starts": {"HSE06": 1, "r²SCAN": 17}, "largest_force_ev_per_angstrom": 0.034, "relaxed_positions_of_atoms_that_moved_over_0.15_angstrom": {"O2": [9.45, 5.19, 9.08], "O4": [3.09, 3.7, 7.2], "O7": [10.14, 7.61, 6.58], "O8": [0.37, 7.36, 8.94], "O17": [7.28, 1.88, 5.23], "O27": [6.05, 4.74, 1.31], "O30": [10.23, 8.95, 3.5], "O40": [1.3, 5.2, 8.14], "O42": [3.62, 5.25, 9.78], "O45": [8.48, 5.28, 6.58], "O46": [0.43, 5.08, 6.05], "O50": [1.72, 1.44, 7.19], "O54": [6.76, 5.86, 9.56], "O55": [5.7, 5.95, 6.71], "O60": [7.69, 7.6, 7.87], "O61": [5.6, 3.55, 5.99], "O62": [0.52, 8.1, 0.98], "O67": [7.92, 4.23, 4.32], "Ti81": [4.73, 5.02, 5.11], "Ti88": [1.0, 5.94, 4.41], "Ti90": [7.64, 0.55, 3.47], "Ti91": [4.5, 2.73, 7.47], "Ti92": [8.26, 3.3, 5.92], "Ti95": [10.08, 5.82, 7.38], "Ti98": [9.42, 8.21, 5.0], "S108": [8.65, 10.43, 5.5]}}, {"charge": "0", "unpaired_electrons": 0, "lowest_of_the_charges_tried_at_fermi_levels": "above 2.93 eV and below 3.81 eV", "formation_energy_in_r2scan_ev": 3.41, "bonds_of_the_added_S": "Ti at 2.21, Ti at 2.35 Å", "unpaired_electrons_tried_in_either_method": [0, 2], "starts": {"HSE06": 1, "r²SCAN": 12}, "largest_force_ev_per_angstrom": 0.02, "relaxed_positions_of_atoms_that_moved_over_0.15_angstrom": {"O2": [9.44, 5.19, 9.07], "O4": [3.09, 3.69, 7.23], "O7": [10.11, 7.63, 6.57], "O8": [0.36, 7.36, 8.93], "O12": [5.76, 6.08, 4.05], "O15": [0.79, 0.63, 4.52], "O17": [7.32, 1.88, 5.23], "O26": [4.72, 3.55, 3.75], "O40": [1.29, 5.2, 8.12], "O42": [3.62, 5.24, 9.79], "O45": [8.49, 5.3, 6.58], "O46": [0.44, 5.1, 6.03], "O50": [1.72, 1.43, 7.19], "O52": [3.01, 4.97, 4.64], "O55": [5.71, 5.92, 6.72], "O60": [7.67, 7.56, 7.89], "O61": [5.6, 3.51, 5.98], "O62": [0.53, 8.09, 0.95], "O67": [7.9, 4.25, 4.34], "Ti81": [4.77, 5.0, 5.11], "Ti90": [7.72, 0.49, 3.56], "Ti91": [4.51, 2.73, 7.47], "Ti92": [8.29, 3.31, 5.92], "Ti95": [10.09, 5.85, 7.37], "Ti98": [9.35, 8.37, 5.03], "S108": [8.71, 10.43, 5.46]}}, {"charge": "−1", "unpaired_electrons": 1, "carriers": "on or beside the defect", "lowest_of_the_charges_tried_at_fermi_levels": "above 3.81 eV", "formation_energy_in_r2scan_ev": 6.27, "correction_included_in_hse06_ev": -0.04, "bonds_of_the_added_S": "Ti at 2.23, Ti at 2.33 Å", "atoms_with_most_spin": [{"atom": "Ti98", "spin": 0.81, "from_the_added_atom_angstrom": 2.3, "bonds": "O at 1.91, O at 1.97, O at 1.98, O at 2.10, S at 2.33 Å"}], "other_minima": [{"uncorrected_energy_over_this_in_hse06_ev": -0.16, "unpaired_electrons": 1, "carriers": "some trapped elsewhere in the film"}], "unpaired_electrons_tried_in_either_method": [1], "starts": {"HSE06": 3, "r²SCAN": 12}, "largest_force_ev_per_angstrom": 0.022, "relaxed_positions_of_atoms_that_moved_over_0.15_angstrom": {"O2": [9.37, 5.21, 9.06], "O4": [3.09, 3.72, 7.25], "O7": [10.12, 7.57, 6.61], "O8": [0.38, 7.34, 8.96], "O12": [5.73, 6.09, 4.05], "O15": [0.83, 0.63, 4.51], "O16": [9.17, 1.6, 3.01], "O17": [7.28, 1.91, 5.22], "O26": [4.67, 3.57, 3.71], "O40": [1.28, 5.2, 8.15], "O42": [3.63, 5.24, 9.82], "O45": [8.48, 5.3, 6.55], "O46": [0.47, 5.09, 6.05], "O50": [1.73, 1.44, 7.19], "O55": [5.71, 5.92, 6.7], "O61": [5.55, 3.52, 5.92], "O67": [7.88, 4.28, 4.32], "Ti81": [4.74, 5.01, 5.08], "Ti83": [7.91, 6.03, 4.18], "Ti90": [7.76, 0.51, 3.65], "Ti91": [4.57, 2.8, 7.49], "Ti92": [8.27, 3.33, 5.89], "Ti95": [10.11, 5.85, 7.36], "Ti98": [9.37, 8.38, 4.97], "S108": [8.71, 10.55, 5.47]}}]}